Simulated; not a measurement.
{"formula": "BaTi0.619Sn0.381O3", "space_group": "Pm-3m", "property": "random alloy", "of": {"alloy": "BaTi1-xSnxO3", "x": 0.381}, "method": {"name": "r²SCAN on a special quasirandom cell of 105 atoms, at 0 K and without the entropy of mixing; the gap is HSE06's without spin–orbit coupling, self-consistent on one k-point, plus what a dense mesh adds in the end members, and with degenerate band edges averaged", "program": "The DFT code, and icet 4.0 for the arrangement", "known_error": "We have no test on such alloys, and in our tests on seven alloys with a gap and no moments, whose interaction parameters were between 0 and 0.25 eV, those lay 0.03 eV from measured or fitted values on average, usually above."}, "notes": ["The distances are means over each shared site's 6 nearest atoms.", "Our list of phases has no other structure of this formula, so none was compared."], "caution": "Some of these results are doubtful; see the notes after them.", "values": {"band_gap_eV": null, "end_members_gaps_in_this_structure_eV": {"BaTiO3": 3.22, "BaSnO3": 2.51}, "mixing_energy_meV_per_atom": -4.1, "interaction_parameter_eV_per_shared_site": -0.087, "formation_energy_eV_per_atom": -3.047, "density_g_per_cm3": 6.46, "volume_Å3_per_atom": 13.37, "volume_above_vegards_law_percent": 0.9, "mean_nearest_neighbour_distances_Å": {"Ti–O": 2.01, "Sn–O": 2.07}}, "structure": {"cell": {"a": 4.058}, "sites": [["Ba", "1a", 0, 0, 0], [{"Ti": 0.619, "Sn": 0.381}, "1b", 0.5, 0.5, 0.5], ["O", "3c", 0, 0.5, 0.5]], "relaxed_in": "r²SCAN", "starting_structure": "one between the relaxed BaTiO3 and BaSnO3, both begun in the structure of BaTiO3, which is a calculated one from the Materials Project"}, "ground_state": {"method": "r²SCAN", "program": "dft", "energy_above_hull_meV_per_atom": 3}, "notes_on_the_results": {"notes": ["Its gap in HSE06 has no value. Taken as they stand, this cell's levels give 4.22 eV, but that is 1.3 eV above the line between the end members' gaps, which may come from a distortion that they weren't free to make, or from so small a cell's lack of the clusters that would narrow it.", "By a learned potential, BaTiO3 would distort in this structure and gain 8 meV per atom. Its energy and volume leave that out, while the alloy's cell was free to distort, so the mixing energy may be too low, and the departure from Vegard's law may be the distortion's.", "Among measured and predicted phases the hull is of Ba2TiSnO6 (Fm-3m) and BaTiO3 (R3m), and lies 7 meV per atom below the end members in this structure, from which the mixing energy is taken.", "The structure is the supercell's average, in BaTiO3's symmetry, and the atoms lie up to 0.14 Å from its sites. A learned potential took the relaxation's first steps, and DFT finished it.", "The formation energy is relative to bcc Ba, ω-Ti (lower in r²SCAN than its usual form), grey Sn and O₂ molecules."]}, "run_times": {"this_property": ["r²SCAN single point, 7 runs (5 atoms): from 2 s (686 k-points) to 8 s (168 k-points) on 4 vCPUs, summing to 38 s.", "r²SCAN relaxation, 4 runs (5 atoms): from 2 s (5×5×5 k-mesh, 2 steps) to 4 s (5×5×5 k-mesh, 6 steps) on 4 vCPUs, summing to 12 s.", "r²SCAN relaxation (105 atoms, 2×2×2 k-mesh, 7 steps): 13 min on 16 vCPUs (AMD EPYC).", "r²SCAN single point with band energies, 6 runs (5 atoms): from 1 s (128 k-points, bands at 4 k-points) to 4 s (21 k-points, bands at 2 k-points) on 4 vCPUs, summing to 16 s.", "r²SCAN single point with band energies (105 atoms, 1 k-point, bands at 2 k-points): 96 s on 16 vCPUs (AMD EPYC).", "The learned potential PET-MAD, first guess at the structure, which DFT may not use (5 atoms): 12 s on 4 vCPUs (Intel Xeon).", "The learned potential PET-MAD, relaxations of the shaken end members, with the choice of their supercell (105 atoms): 7.4 min on 4 vCPUs (AMD EPYC).", "HSE06 single point with band energies, 4 runs (5 atoms, bands at 2 k-points): from 15 s (21 k-points) to 27 s (128 k-points) on 16 vCPUs (AMD EPYC), summing to 79 s.", "icet and the learned potential PET-MAD, search for a special quasirandom structure, and its relaxation to start DFT from (105 atoms): 1.9 min on 4 vCPUs (AMD EPYC).", "r²SCAN+SOC single point with band energies, 2 runs (5 atoms, 21 k-points, bands at 2 k-points): 14 to 15 s each on 4 vCPUs (AMD EPYC).", "HSE06 single point with unfolded bands (105 atoms, 1 k-point, bands at 2 k-points): 27 min on 16 vCPUs (AMD EPYC).", "Together these used 12 vCPU-hours.", "Its runs, timed or not, include those on its pure end members."]}}